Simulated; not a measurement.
{"formula": "Bi12NiO20", "space_group": "C2", "property": "effective masses", "method": {"name": "r²SCAN+U without spin–orbit coupling or phonons, as the bare bands' conductivity masses, averaged over each edge's carriers at 300 K", "program": "The DFT code and BoltzTraP2 26.3.1", "known_error": "Our tests don't cover masses that fail their checks, or that are from a gap under 0.1 eV."}, "notes": ["Carrier masses, by BoltzTraP2 on the DFT code's bands in r²SCAN+U without spin–orbit coupling, whose gap is 0.07 eV. They are averaged over the carriers in all of a band edge's valleys at 300 K, with one relaxation time. Below, k is in the reciprocal axes of the conventional cell. The figures in these notes are only a guide, and aren't given as values.", "These masses can depend strongly on the U, and with the same U two codes differed by a quarter in one of our tests. Real carriers in such a crystal may hop as small polarons, which are left out.", "The remaining notes are on the crystal's structure and ground state.", "The ground state's band edges weren't searched for again with spin–orbit coupling, so its gap with that may be too wide. The ground state's two gaps alone don't show whether spin–orbit coupling has inverted the bands.", "In our tests on oxides, the gap in r²SCAN with a U missed measured ones by 0.5 eV on average, and was about as often too wide as too narrow.", "r²SCAN+U can choose the wrong magnetic order, or give one to a crystal that really has none."], "caution": "Some of these results are doubtful; see the notes after them.", "values": {"electron_mass_mₑ": null, "hole_mass_mₑ": null}, "structure": {"cell": {"a": 14.282, "b": 10.22, "c": 10.158, "beta": 134.62}, "sites": [["Bi", "4c", 0.0104, 0, 0.8365], ["Bi", "4c", 0.0189, 0.3633, 0.1971], ["Bi", "4c", 0.1706, 0.6741, 0.4876], ["Bi", "4c", 0.1824, 0.0138, 0.6674], ["Bi", "4c", 0.1819, 0.7061, 0.865], ["Bi", "4c", 0.1832, 0.368, 0.6988], ["Ni", "2a", 0, 0.6914, 0], ["O", "4c", 0.0114, 0.4369, 0.6442], ["O", "4c", 0.0141, 0.9421, 0.3821], ["O", "4c", 0.0966, 0.7984, 0.208], ["O", "4c", 0.1148, 0.5979, 0.0163], ["O", "4c", 0.1274, 0.1827, 0.8802], ["O", "4c", 0.1387, 0.2063, 0.3913], ["O", "4c", 0.1944, 0.8885, 0.9982], ["O", "4c", 0.1949, 0.4978, 0.3896], ["O", "4c", 0.2494, 0.3245, 0.2374], ["O", "4c", 0.2486, 0.5584, 0.7356]], "relaxed_in": "r²SCAN+U (U = 2.4 eV on Ni)", "starting_structure": "a calculated one from the Alexandria database"}, "ground_state": {"method": "r²SCAN+U", "program": "dft", "energy_above_hull_meV_per_atom": 45, "magnetic_order": "ferromagnetic"}, "notes_on_the_results": {"notes": ["Electrons, whose edge lies at a point near k = (0.15, 0, −0.27): 4.72 mₑ at 10° from a, 10.3 at 10° from the normal to the ab plane and 11.1 along b, with a harmonic mean of 7.52. Their density-of-states mass, that of one band with both spins which would hold as many carriers as all their valleys do, is 3.77 mₑ. At the edge's own wavevector, the next band of its spin lies 1.68 eV higher. Among the states within 0.1 eV of the edge, that vertical distance falls to about 1.58 eV. The other spin's edge lies about 2.66 eV higher.", "Holes, whose edge lies at Γ: 1.92 mₑ at 13° from the normal to the ab plane, 2.09 along b and 3.96 at 13° from a, with a harmonic mean of 2.40. Their density-of-states mass, that of one band with both spins which would hold as many carriers as all their valleys do, is 1.42 mₑ. At the edge's own wavevector, the next band of its spin lies 0.13 eV lower. Among the states within 0.1 eV of the edge, that vertical distance falls to about 0.07 eV. The other spin's edge lies about 0.20 eV lower.", "With a gap under 0.1 eV the masses are unsure, since a slight error in the levels could close it, or change a light mass greatly.", "The remaining notes are on the crystal's structure and ground state.", "The crystal's relaxation began in space group I23 with 33 atoms in the primitive cell, and didn't keep that symmetry."]}, "run_times": {"this_property": ["r²SCAN+U single point with band energies, 6 runs (33 atoms, 192 k-points, spin-polarised): from 2.1 min (bands at 1 k-point) to 15 min (bands at 320 k-points) on 16 vCPUs (AMD EPYC), summing to 47 min.", "BoltzTraP2, band interpolation and Boltzmann transport (33 atoms, 13 bands, 377 irreducible k-points): 6 s on 4 vCPUs (AMD EPYC).", "Together these used 12 vCPU-hours."]}}